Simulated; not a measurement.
{"formula": "Li3ScF6", "space_group": "P-3c1", "property": "band gap", "method": {"name": "HSE06, without phonons or spin–orbit coupling, but for the values that name the coupling", "program": "dft"}, "caution": "The crystal's structure or ground state is in some doubt; see the notes after the results.", "values": {"band_gap_eV": 9.35, "gap_type": "direct", "valence_top_at": "Γ", "conduction_bottom_at": "Γ", "least_direct_gap_eV": 9.35, "band_gap_with_spin_orbit_eV": 9.35}, "structure": {"cell": {"a": 8.728, "c": 9.386}, "sites": [["Li", "6f", 0.3037, 0, 0.25], ["Li", "12g", 0.0152, 0.3572, 0.5345], ["Sc", "2b", 0, 0, 0], ["Sc", "4d", "1/3", "2/3", 0.2599], ["F", "12g", 0.1099, 0.5395, 0.3794], ["F", "12g", 0.1092, 0.2286, 0.3907], ["F", "12g", 0.2145, 0.445, 0.1391]], "relaxed_in": "r²SCAN", "starting_structure": "a calculated one from the Materials Project"}, "ground_state": {"method": "r²SCAN", "program": "dft", "energy_above_hull_meV_per_atom": 9, "band_gap_eV": 7.55, "magnetic_order": "none"}, "notes_on_the_results": {"notes": ["Spin–orbit coupling doesn't change the gap in r²SCAN on this structure, and so is taken not to change HSE06's.", "The remaining notes are on the crystal's structure and ground state.", "Learned potentials relaxed some other structures of this formula and put them higher, and DFT didn't calculate them, so one may still be lower."], "on_the_method": {"known_error": "In our tests on 19 halides to which it gave over 6 eV, HSE06 was 2 eV narrower than the measured gap on average."}}, "run_times": {"this_property": ["HSE06 single point with band energies (60 atoms, 18 k-points, bands at 2 k-points): 44 s on 32 vCPUs (AMD EPYC).", "r²SCAN+SOC single point with band energies (60 atoms, 18 k-points, with a search for the band edges over many further k-points): 29 s on 16 vCPUs (AMD EPYC).", "Together these used 31 vCPU-minutes.", "Of these, the runs added for a study of the band edges with spin–orbit coupling (methods run: r²SCAN+SOC) used 7.7 vCPU-minutes.", "A calculation may also rest on runs that weren't added for it."]}}